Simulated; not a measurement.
{"material": "amorphous SiO₂/largely crystalline HfO₂ with an oxide layer of 50% Be and 50% Tm", "family": "dipole layers between amorphous silica and largely crystalline hafnia", "design": {"dopant": "Be", "codopant": "Tm", "share": 50}, "added_cations_1e14_per_cm2": {"Be": 3.63, "Tm": 3.63}, "method": "Learned potentials made this structure. NEP89 quenched the two films, and PET-MAD relaxed them, and then, with every mass set to 25 u, melted the middle of the stack at 5000 K, held it at 3200 K for 4.5 ps, cooled it to 1400 K in 9 ps and then to 100 K, and relaxed it. r²SCAN in our DFT code at 500 eV (PAW, Γ point, dipole correction) then relaxed it for up to 12 steps, towards 0.12 eV/Å. Atoms tagged 0 stayed where the potentials put them, and those tagged 2 moved as one body. The undoped stacks' and crystalline oxides' values were calculated beforehand in our DFT code, with the same PAW files. A threshold shift is the vacuum step of a blank, which is the same stack with a layer of HfO₂, less this stack's. The learned potential is poor for open 4f shells, so it melted Lu in place of Tm, and only the DFT relaxation tells the two apart. There Tm is trivalent, with its 4f electrons held in the core, so their levels are left out of the gap.", "check_against_measurements": "This method missed its check: for six elements, differences between mean shifts were 0.32 V off, where 0.25 was allowed and predicting no change gives 0.44. That supports a large change's direction, and not its size. The other quantities are unchecked. No measured shift was compared for Be. No measured shift was compared for Tm.", "limits": "There is no silicon channel, gate metal or fixed charge, and the layer was put at the interface by hand. The potentials have no explicit long-range electrostatics. PET-MAD's energies favour large dipoles more than r²SCAN's do, so it probably exaggerates differences between layers. The slab's free faces can set its gap. The melt's height is fixed by an assumed volume for each oxide, which the added thickness mostly repeats.", "note": "This is one small glass. Its step scatters from glass to glass by 0.6 to 1.2 V, depending on the layer, so only the mean of many is a prediction. A state's shares are as our DFT code divides it among the atoms, and another division would give other shares.", "caution": "Some of these results are doubtful; see the notes after them.", "zero_of_the_shifts": "The blank only adds HfO₂ to HfO₂, which should shift nothing, yet its vacuum step lies 0.26 ± 0.05 V from that of the stack with no layer, for an unknown cause. So the zero of these shifts is unsure by about that much, and those from the blank were mostly more negative than the measured ones. This layer's mean shift is negative from the blank and positive from the stack with no layer, so the calculation doesn't show which way it moves a threshold.", "threshold_shift_of_all_cells_V": {"mean": -0.06, "standard_error": 0.083, "cells": 127, "mean_from_the_stack_with_no_layer": 0.203}, "r2SCAN": {"vacuum_step_hafnia_less_silica_eV": -2.853, "slab_gap_eV": 3.423, "highest_filled_state_shares": {"Si": 0.04, "O": 0.93, "Hf": 0.0, "Tm": 0.02, "Be": 0.0}, "lowest_empty_state_shares": {"Si": 0.0, "O": 0.41, "Hf": 0.59, "Tm": 0.0, "Be": 0.0}, "threshold_shift_V": 0.452, "largest_force_left_eV_per_angstrom": 0.065, "dopants": {"Be": {"effective_coordination_number": 3.2, "oxygen_bond_angstrom": 1.565, "share_of_its_oxygens_on_Si": 0.5, "share_of_its_oxygens_on_Hf": 0.42}, "Tm": {"effective_coordination_number": 5.39, "oxygen_bond_angstrom": 2.241, "share_of_its_oxygens_on_Si": 0.5, "share_of_its_oxygens_on_Hf": 0.5}}, "Si_O_Si_bridges": 40, "oxygens_on_one_Si": 16, "O_O_bonds": 0}, "structure_from_the_learned_potentials": {"cell_angstrom": [10.5, 10.5, 28.0], "elements": "Si O O O O O Si Si Si O O Si O O O O Si O Si O O Si Si O O O Si O O Si O O Si Si O Si O Si O O Si Si Si O O O O O Si O O O O O O O O O Si O O O Si O Si O Si O O O Si O Hf Hf Hf O O O O O O O O O O O O Hf Hf Hf O O Hf Hf Hf O Hf Hf O Hf Hf O O O O O Hf O O O Hf Hf O Hf O O O Hf O Hf O O O O O O O O Hf O O O O O O Hf Hf Hf O Hf O O O O Tm Be O O O Be O O O Tm O Be Be O O Tm O Tm", "tags": "111000101110100101011000000101000111100011001001010100101011011010010101222211222112211111121122212121211122111121112212211112222212212122211122111111111111111111", "positions_angstrom": [[9.369, 5.968, 11.079], [7.648, 2.25, 9.665], [5.829, 8.761, 9.888], [1.648, 9.165, 5.483], [3.771, 7.743, 5.105], [7.476, 1.032, 5.746], [9.247, 5.066, 13.962], [8.667, 5.42, 8.159], [2.016, 4.204, 16.106], [8.613, 5.253, 12.421], [5.369, 6.04, 15.255], [5.131, 8.196, 5.892], [1.623, 3.466, 11.901], [7.151, 5.95, 8.039], [3.136, 3.356, 7.048], [3.611, 4.275, 16.488], [9.757, 3.975, 6.137], [8.84, 7.46, 11.066], [4.71, 3.02, 7.02], [3.129, 5.513, 11.33], [1.824, 4.256, 9.317], [0.182, 9.459, 6.099], [2.316, 7.725, 5.801], [6.136, 0.165, 7.768], [9.752, 8.157, 5.762], [8.655, 4.036, 7.325], [6.038, 0.501, 6.209], [1.949, 9.494, 13.69], [9.465, 2.635, 5.332], [1.776, 4.761, 10.883], [4.958, 1.707, 6.082], [1.26, 6.576, 5.382], [10.224, 6.617, 5.947], [2.145, 0.445, 14.345], [10.318, 3.854, 13.867], [6.002, 2.402, 9.854], [2.262, 3.787, 14.515], [5.891, 5.716, 7.05], [1.317, 1.88, 8.35], [0.708, 3.971, 6.854], [6.212, 10.188, 9.348], [4.027, 6.897, 11.219], [0.189, 0.71, 8.509], [9.818, 6.382, 7.518], [8.493, 1.734, 14.661], [0.458, 9.828, 7.675], [9.933, 0.17, 5.383], [5.484, 0.884, 10.189], [9.016, 1.282, 6.1], [9.895, 6.431, 14.495], [6.062, 6.858, 5.876], [1.119, 1.552, 13.704], [9.345, 1.273, 7.72], [4.539, 5.926, 7.942], [7.771, 10.214, 10.049], [2.402, 7.455, 7.412], [8.963, 5.17, 9.723], [9.585, 5.311, 5.209], [1.172, 3.141, 13.409], [3.528, 7.465, 9.771], [4.741, 8.423, 7.463], [5.716, 3.429, 11.023], [7.719, 1.183, 13.315], [5.104, 2.772, 8.565], [8.566, 1.108, 10.402], [5.697, 9.625, 5.386], [1.774, 3.389, 7.919], [0.483, 5.711, 11.214], [5.662, 4.224, 6.451], [5.612, 6.584, 11.541], [3.788, 7.325, 8.218], [10.134, 0.772, 10.023], [4.346, 4.519, 22.455], [7.846, 9.772, 22.473], [6.096, 1.855, 21.358], [7.846, 0.74, 21.081], [1.279, 5.596, 16.447], [4.701, 10.115, 17.704], [6.097, 8.478, 22.842], [4.347, 3.266, 20.87], [7.849, 8.521, 20.888], [1.306, 2.904, 16.795], [4.293, 7.176, 17.158], [6.094, 5.667, 22.888], [6.092, 0.421, 22.894], [6.173, 2.613, 15.816], [8.241, 2.662, 17.072], [0.997, 6.088, 18.424], [4.145, 8.406, 18.736], [4.062, 3.541, 18.647], [5.779, 4.499, 18.322], [4.346, 0.739, 21.073], [6.065, 6.135, 17.127], [0.739, 2.845, 18.774], [4.345, 9.774, 22.47], [0.845, 0.74, 21.074], [0.846, 4.521, 22.46], [8.021, 7.87, 18.625], [4.348, 8.519, 20.887], [8.075, 3.776, 18.725], [7.844, 4.519, 22.459], [7.931, 4.489, 14.772], [2.596, 0.424, 22.891], [1.778, 0.137, 15.914], [7.162, 7.545, 13.682], [10.099, 4.548, 18.634], [2.597, 7.109, 21.367], [9.592, 3.227, 22.834], [2.516, 9.664, 18.904], [2.292, 4.495, 18.814], [2.73, 0.634, 17.582], [0.474, 9.238, 18.889], [9.599, 8.48, 22.844], [6.098, 1.196, 17.325], [7.905, 5.785, 18.104], [9.655, 9.314, 15.353], [7.846, 5.995, 21.075], [9.595, 1.858, 21.362], [6.038, 7.492, 19.151], [9.597, 7.11, 21.368], [2.598, 5.668, 22.888], [6.225, 2.038, 19.124], [9.052, 9.584, 18.301], [9.857, 7.266, 19.298], [2.644, 1.983, 19.232], [2.597, 3.228, 22.826], [0.841, 3.267, 20.876], [9.597, 0.423, 22.895], [2.596, 1.856, 21.357], [7.845, 3.268, 20.873], [2.566, 7.131, 19.299], [9.596, 5.668, 22.888], [0.847, 5.992, 21.074], [0.634, 0.689, 18.103], [0.846, 8.518, 20.886], [7.776, 8.871, 15.012], [0.846, 9.774, 22.469], [6.096, 7.11, 21.367], [6.094, 3.226, 22.827], [4.417, 2.926, 14.964], [9.431, 2.195, 19.324], [7.249, 7.804, 16.734], [4.347, 5.992, 21.07], [2.596, 8.48, 22.84], [6.344, 5.626, 13.335], [7.752, 2.971, 15.466], [6.278, 1.873, 13.195], [3.647, 7.997, 12.296], [8.625, 1.45, 11.982], [5.591, 2.967, 12.42], [4.928, 3.973, 13.423], [7.494, 10.056, 13.352], [2.896, 7.43, 14.82], [7.074, 8.395, 11.578], [4.176, 2.036, 17.196], [4.041, 6.846, 15.6], [2.962, 8.325, 13.536], [3.597, 1.2, 14.409], [7.334, 10.466, 16.356], [0.798, 7.802, 15.262], [0.845, 7.969, 17.411], [9.414, 0.682, 16.511]]}, "structure_after_r2SCAN": {"cell_angstrom": [10.5, 10.5, 28.0], "elements": "Si O O O O O Si Si Si O O Si O O O O Si O Si O O Si Si O O O Si O O Si O O Si Si O Si O Si O O Si Si Si O O O O O Si O O O O O O O O O Si O O O Si O Si O Si O O O Si O Hf Hf Hf O O O O O O O O O O O O Hf Hf Hf O O Hf Hf Hf O Hf Hf O Hf Hf O O O O O Hf O O O Hf Hf O Hf O O O Hf O Hf O O O O O O O O Hf O O O O O O Hf Hf Hf O Hf O O O O Tm Be O O O Be O O O Tm O Be Be O O Tm O Tm", "tags": "111000101110100101011000000101000111100011001001010100101011011010010101222211222112211111121122212121211122111121112212211112222212212122211122111111111111111111", "positions_angstrom": [[9.277, 5.77, 11.101], [7.688, 2.159, 9.61], [5.661, 8.747, 9.856], [1.648, 9.165, 5.483], [3.771, 7.743, 5.105], [7.476, 1.032, 5.746], [8.981, 4.583, 13.825], [8.667, 5.42, 8.159], [1.759, 3.675, 15.906], [8.437, 4.895, 12.279], [5.074, 5.483, 14.955], [5.131, 8.196, 5.892], [1.484, 3.221, 11.745], [7.151, 5.95, 8.039], [3.136, 3.356, 7.048], [3.351, 3.753, 16.308], [9.757, 3.975, 6.137], [8.752, 7.258, 11.153], [4.71, 3.02, 7.02], [2.999, 5.392, 11.382], [1.788, 4.264, 9.302], [0.182, 9.459, 6.099], [2.316, 7.725, 5.801], [6.136, 0.165, 7.768], [9.752, 8.157, 5.762], [8.655, 4.036, 7.325], [6.038, 0.501, 6.209], [1.678, 9.005, 13.418], [9.465, 2.635, 5.332], [1.67, 4.62, 10.886], [4.958, 1.707, 6.082], [1.26, 6.576, 5.382], [10.224, 6.617, 5.947], [1.835, -0.03, 14.062], [10.088, 3.401, 13.676], [6.065, 2.368, 9.805], [2.03, 3.264, 14.328], [5.891, 5.716, 7.05], [1.317, 1.88, 8.35], [0.708, 3.971, 6.854], [6.162, 10.135, 9.315], [3.949, 6.724, 11.135], [0.189, 0.71, 8.509], [9.818, 6.382, 7.518], [8.227, 1.242, 14.525], [0.458, 9.828, 7.675], [9.933, 0.17, 5.383], [5.503, 0.872, 10.172], [9.016, 1.282, 6.1], [9.572, 5.942, 14.429], [6.062, 6.858, 5.876], [0.902, 1.109, 13.337], [9.345, 1.273, 7.72], [4.539, 5.926, 7.942], [7.744, 10.069, 9.89], [2.402, 7.455, 7.412], [8.961, 5.062, 9.69], [9.585, 5.311, 5.209], [0.944, 2.72, 13.174], [3.393, 7.374, 9.761], [4.741, 8.423, 7.463], [5.872, 3.319, 11.088], [7.487, 0.734, 13.159], [5.104, 2.772, 8.565], [8.525, 0.938, 10.319], [5.697, 9.625, 5.386], [1.774, 3.389, 7.919], [0.384, 5.536, 11.318], [5.662, 4.224, 6.451], [5.515, 6.27, 11.213], [3.788, 7.325, 8.218], [10.118, 0.7, 10.018], [4.015, 3.981, 22.198], [7.515, 9.233, 22.217], [5.764, 1.316, 21.102], [7.515, 0.201, 20.824], [1.012, 5.057, 16.216], [4.363, 9.566, 17.426], [5.766, 7.939, 22.586], [4.016, 2.728, 20.614], [7.518, 7.982, 20.631], [1.038, 2.368, 16.568], [4.0, 6.626, 16.882], [5.762, 5.128, 22.631], [5.761, -0.118, 22.638], [5.881, 2.098, 15.625], [7.947, 2.164, 16.866], [0.68, 5.545, 18.16], [3.827, 7.858, 18.454], [3.754, 2.998, 18.393], [5.488, 3.95, 18.098], [4.015, 0.2, 20.816], [5.754, 5.562, 16.819], [0.418, 2.308, 18.527], [4.014, 9.235, 22.213], [0.514, 0.202, 20.817], [0.514, 3.982, 22.204], [7.695, 7.309, 18.354], [4.017, 7.98, 20.63], [7.764, 3.269, 18.482], [7.513, 3.98, 22.202], [7.648, 3.958, 14.554], [2.264, -0.115, 22.634], [1.368, -0.332, 15.613], [6.849, 7.043, 13.479], [9.784, 4.014, 18.385], [2.266, 6.571, 21.111], [9.261, 2.689, 22.577], [2.196, 9.118, 18.61], [1.972, 3.958, 18.59], [2.39, 0.103, 17.29], [0.166, 8.686, 18.631], [9.268, 7.941, 22.587], [5.759, 0.642, 17.089], [7.596, 5.254, 17.835], [9.349, 8.814, 15.125], [7.515, 5.456, 20.818], [9.264, 1.319, 21.106], [5.715, 6.964, 18.913], [9.266, 6.572, 21.112], [2.266, 5.129, 22.632], [5.859, 1.459, 18.898], [8.742, 9.023, 18.042], [9.543, 6.726, 19.043], [2.328, 1.434, 18.975], [2.266, 2.689, 22.569], [0.51, 2.729, 20.62], [9.266, -0.116, 22.638], [2.265, 1.318, 21.1], [7.514, 2.729, 20.617], [2.239, 6.604, 19.043], [9.264, 5.129, 22.632], [0.516, 5.454, 20.818], [0.32, 0.156, 17.862], [0.515, 7.979, 20.63], [7.478, 8.341, 14.798], [0.514, 9.236, 22.213], [5.765, 6.571, 21.11], [5.763, 2.687, 22.571], [4.137, 2.397, 14.744], [9.111, 1.648, 19.081], [6.914, 7.251, 16.482], [4.016, 5.454, 20.813], [2.265, 7.941, 22.584], [6.096, 5.091, 12.928], [7.463, 2.469, 15.289], [6.019, 1.367, 13.03], [3.825, 7.782, 12.326], [8.452, 1.139, 11.92], [5.405, 2.507, 12.278], [4.612, 3.447, 13.215], [7.288, 9.605, 13.168], [2.631, 6.952, 14.576], [6.87, 8.093, 11.48], [3.85, 1.491, 16.946], [3.777, 6.317, 15.309], [2.798, 7.924, 13.377], [3.311, 0.657, 14.225], [7.004, 9.926, 16.135], [0.52, 7.372, 14.986], [0.542, 7.438, 17.143], [9.115, 0.146, 16.307]]}, "notes_on_the_results": {"known_limit": "Where our DFT code holds a lanthanide's 4f shell in the core, it uses pslibrary's PAW files with an added f projector. That projector was set by agreement with VASP, so a repeat in VASP isn't wholly independent. "}, "run_times": ["melt and quench of 2 cells with the learned potential PET-MAD, 64 runs (162 atoms): 2,083 to 5,245 s each on 4 vCPUs (AMD EPYC, Intel Xeon).", "r²SCAN relaxation in our DFT code, 128 runs (162 atoms): 116 to 1,040 s each on 16 vCPUs (AMD EPYC, Intel Xeon).", "HSE06 single point in our DFT code, 4 runs (162 atoms): 441 to 1,067 s each on 16 vCPUs (AMD EPYC, Intel Xeon)."]}